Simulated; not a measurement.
{"formula": "HfMnSi", "space_group": "P4/nmm", "property": "relaxed structure and formation energy", "method": {"name": "r²SCAN", "program": "dft", "known_error": "On magnetic metals in our tests, it missed measured formation enthalpies by 0.08 eV per atom and volumes by 2% on average. Its competing phases and elements may have used any of our builds. Put on one zero, their energies agreed within 0.13 meV per atom in nine of ten, but about one magnetic run in fifty ended in another state."}, "notes": ["A learned potential took the relaxation's first steps, and DFT finished it. No distortion of lower symmetry was looked for, except any that an order of spins or orbitals brings, so the crystal may be unstable against one.", "The values with spin–orbit coupling rest on a further run, with no atom moved and the spins started along c. All the others leave it out.", "The hull is built from a list of measured and predicted phases of these elements, in the same method. Most of those were relaxed by a learned potential and then loosely by DFT, which in a few left the potential's cell as it was.", "In our tests the cohesive energies of 22 transition metals missed by 0.4 eV per atom on average, and a compound carries its elements' errors in proportion.", "The states at the Fermi level are averaged over about 0.1 eV.", "The formation energy is relative to hcp Hf, antiferromagnetic δ-Mn (lower in r²SCAN than its usual form) and diamond Si.", "r²SCAN can give a metal moments that are too large, or that the real one lacks, and can choose the wrong order."], "values": {"formation_energy_eV_per_atom": -0.684, "energy_above_hull_meV_per_atom": 40, "cohesive_energy_eV_per_atom": 5.44, "band_gap_eV": 0.0, "states_at_fermi_level_per_eV_per_atom": 0.52, "unenhanced_sommerfeld_coefficient_mJ_per_K2_per_mol_of_atoms": 1.23, "density_g_per_cm3": 9.37, "volume_Å3_per_atom": 15.44, "magnetic_order": "antiferromagnetic", "kind_of_order_is_decided_in_this_method": true, "net_moment_μB_per_formula_unit": 0.0, "formation_energy_with_spin_orbit_eV_per_atom": -0.686, "band_gap_with_spin_orbit_eV": 0.0, "states_at_fermi_level_with_spin_orbit_per_eV_per_atom": 0.53, "dimensions_of_bonding": 3, "is_polar": false, "nearest_neighbours_Å": {"Mn–Si": 2.46, "Hf–Si": 2.72}, "neighbours": {"Hf": "5 Si (4 at 2.72 and 1 at 2.80 Å), 4 Mn at 2.99 Å and 8 Hf (4 at 3.34 and 4 at 3.70 Å)", "Mn": "4 Si at 2.46 Å, 4 Mn at 2.62 Å and 4 Hf at 2.99 Å [cuboctahedron]", "Si": "4 Mn at 2.46 Å and 5 Hf (4 at 2.72 and 1 at 2.80 Å)"}, "shortest_distances_of_other_pairs_Å": {"Si–Si": 3.7}, "lowest_mixture_of_other_formulas": [{"formula": "Hf3Mn2Si3", "space_group": "Cmcm", "share_of_atoms": 0.889, "formation_energy_eV_per_atom": -0.714, "structure_is_by_analogy": true}, {"formula": "Mn", "share_of_atoms": 0.111}], "energy_above_that_mixture_meV_per_atom": -49}, "structure": {"origin_choice": 2, "cell": {"a": 3.701, "c": 6.762}, "sites": [["Hf", "2c", 0.25, 0.25, 0.3468], ["Mn", "2a", 0.75, 0.25, 0], ["Si", "2c", 0.25, 0.25, 0.7605]], "relaxed_in": "r²SCAN", "before_relaxation": {"source": "a calculated one from the Alexandria database", "space_group": "P4/nmm", "origin_choice": 2, "cell": {"a": 3.705, "c": 6.72}, "sites": [["Hf", "2c", 0.25, 0.25, 0.3452], ["Mn", "2a", 0.75, 0.25, 0], ["Si", "2c", 0.25, 0.25, 0.7675]]}}, "notes_on_the_results": {"notes": ["The crystal lies 40 meV per atom above another structure of this formula, one from the Materials Project in space group Pnma. That structure has a formation energy of −0.723 eV per atom and 15.6 Å³ per atom, and is listed with 12 atoms in its primitive cell. On its own mesh of k-points, that structure's gap is zero in r²SCAN. The Materials Project or the COD lists a sample in that space group.", "The relaxed crystal is itself among the listed phases, one built by analogy with a form of HfVSi."]}, "run_times": {"relaxation_and_ground_state": ["The learned potential PET-OMat, first guess at the structure, which DFT may not use (6 atoms): 8 s on 4 vCPUs (AMD EPYC).", "r²SCAN single point, 18 runs: from 5 s (6 atoms, 100 k-points, spin-polarised) to 33 s (12 atoms, 192 k-points, spin-polarised, light settings) on 4 vCPUs (Intel Xeon), summing to 5.2 min.", "r²SCAN single point, 8 runs (spin-polarised): from 7 s (12 atoms, 250 k-points, light settings) to 26 s (12 atoms, 192 k-points, light settings) on 16 vCPUs, summing to 1.9 min.", "r²SCAN relaxation (6 atoms, 392 k-points, spin-polarised, 6 steps): 25 s on 4 vCPUs (Intel Xeon).", "r²SCAN relaxation, 2 runs (12 atoms, spin-polarised, 7 steps): 12 s (210 k-points) and 34 s (224 k-points) on 16 vCPUs.", "r²SCAN single point with band energies (12 atoms, 484 k-points, bands at 141 k-points, spin-polarised): 27 s on 16 vCPUs (Intel Xeon).", "r²SCAN single point with density of states (12 atoms, 128 k-points, 1,024-point k-mesh for the density of states, spin-polarised): 13 s on 16 vCPUs (Intel Xeon).", "r²SCAN+SOC single point with density of states (12 atoms, 128 k-points, 1,024-point k-mesh for the density of states): 74 s on 16 vCPUs (Intel Xeon).", "Together these used 95 vCPU-minutes."]}}